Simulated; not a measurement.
{"formula": "Mn3Al2Si3O12", "space_group": "Ia-3d", "property": "the elastic constants, and the bulk, shear and Young's moduli", "method": {"name": "small strains, starting from the crystal as relaxed in PBE+U (U = 3.9 eV on Mn)", "program": "our DFT code", "run_in": "PBE+U", "as_run": ["Our DFT code strained the relaxed crystal, in PBE+U."], "in_general": "The cell is strained slightly along each independent direction, its atoms are relaxed, and the elastic constants are read from the stresses, in the ground state's own method and magnetic order. The moduli are Hill's means for a dense polycrystal at 0 K. They say how a perfect crystal gives at first, and nothing of when it yields or breaks. Our DFT code, VASP or ABINIT gives the forces and stresses, and our own scripts fit the constants to them. Outside our DFT code they also relax the atoms, and they correct VASP's stress for its cutoff."}, "notes": ["Our DFT code strained the relaxed crystal, in PBE+U."], "values": {"bulk_modulus_in_GPa": 158, "shear_modulus_in_GPa": 84, "Young's_modulus_in_GPa": 213}, "structure": {"cell": {"a": 11.763}, "sites": [["Mn", "24c", 0.125, 0, 0.25], ["Al", "16a", 0, 0, 0], ["Si", "24d", 0.375, 0, 0.25], ["O", "96h", 0.035, 0.0468, 0.6522]], "relaxed_in": "PBE+U (U = 3.9 eV on Mn)", "starting_structure": "a measured one from the Crystallography Open Database"}, "notes_on_the_results": {"notes": ["Elastic constants in GPa (atoms relaxed under strains of about 1%, averaged over magnetic domains): C₁₁ = 272, C₁₂ = 101, C₄₄ = 82.1.", "A polycrystal, by Hill's mean: bulk modulus 158 GPa, shear modulus 83.5 GPa, Young's modulus 213 GPa, Poisson's ratio 0.28."]}, "run_times": {"this_calculation": ["Our DFT code, PBE+U relaxation in a fixed cell for the elastic constants, 5 runs (80 atoms, 3×3×3 k-mesh, spin-polarised): from 92 s (4 steps) to 3.6 min (5 steps) on 16 vCPUs (AMD EPYC), summing to 12 min."]}}